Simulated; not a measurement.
{"formula": "AuSb5", "space_group": "C2/m", "property": "Bader charges", "method": {"name": "r²SCAN+rVV10, with Bader's analysis of the density", "program": "our DFT code", "known_error": "In our tests on over 100 crystals, our DFT code's and VASP's mean charges of an element differed by 0.01 e in the median, and by about 0.3 e at most, in perchlorates, where our DFT code's match a calculation with all the electrons."}, "notes": ["Sites are numbered by element in the order of the structure's list, and are given only where an element's atoms differ by 0.05 e or more.", "A Bader charge is not an oxidation state: in a salt it's usually smaller, and in an alloy it also counts how the atoms share the space.", "Our own script averages the atoms' charges, and gives any maximum of the density on a bond between two like atoms of a non-metal or metalloid to those atoms.", "Electrons between the atoms, as in an electride, count as an atom's unless the density has a maximum there.", "The values leave out spin–orbit coupling."], "values": {"mean_charges_e": {"Au": -0.54, "Sb": 0.11}, "charges_of_unlike_sites_e": {"Sb1": 0.0, "Sb2": 0.11, "Sb3": 0.15}, "mean_basin_volumes_Å3": {"Au": 25.0, "Sb": 27.1}}, "structure": {"cell": {"a": 12.714, "b": 4.236, "c": 7.309, "beta": 125.41}, "sites": [["Au", "2a", 0, 0, 0], ["Sb", "2d", 0, 0.5, 0.5], ["Sb", "4i", 0.1533, 0, 0.4579], ["Sb", "4i", 0.3342, 0, 0.9963]], "relaxed_in": "r²SCAN+rVV10", "starting_structure": "a calculated one from the Alexandria database"}, "ground_state": {"method": "r²SCAN+rVV10", "program": "our DFT code", "energy_above_hull_meV_per_atom": 51, "magnetic_order": "none"}, "run_times": {"this_property": ["Our DFT code, r²SCAN+rVV10 single point with Bader charges (6 atoms, 576 k-points): 11 s on 16 vCPUs (AMD EPYC)."]}}